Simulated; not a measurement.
{"formula": "La3Y2Ag3", "space_group": "Immm", "property": "orbital make-up of the electronic states", "method": {"name": "r²SCAN, with Löwdin's projections of the states", "program": "our DFT code", "known_error": "In our tests on 61 crystals, our DFT code and VASP agreed within 0.05 eV on a centre and 1 point on a share nine times in ten, but another choice of orbitals often changes a share by 10 to 60% of itself, and typically moves a centre by 0.1 eV, or by 0.3 for an early metal's d and 0.7 for a metal's p."}, "notes": ["Our DFT code projects the states on free atoms' orbitals, made orthogonal by Löwdin's method, and our own script averages over energy, so counts and shares are approximate.", "A shell's centre is the mean energy of the middle 80% of its filled states, over all its element's atoms, and its marks are the means around their 10% and 90% points. Its count includes its share of the bonds, so a formally empty shell has one too.", "Energies are from the Fermi level, and states are counted down to −12 eV, or −17 for La 5d and Y 4d. A shell may have gaps between its marks, so its centre is a mean and needn't be a level. Weight in a distant band can pull a mark far out, and the centre too.", "Densities of states are of both spins, and are converged to about 5%, except beside narrow peaks and in dips. Those at the Fermi level are averaged over about 0.1 eV, so beside a steep edge they take in its tail.", "The rest of the states lies in shells that aren't named, such as most elements' outer s, or in no orbital, as between the atoms. Most metals' empty p shells aren't projected on, so their neighbours' counts and shares take in part of that weight.", "The d shells of La and Y are wide enough to take in part of the neighbours' states, so their weight in the filled states and at the Fermi level can be too high.", "The f shell of La is empty in the free atom, so its count is mixed in from other states, and its weight in the filled states and at the Fermi level depends much on the projection."], "values": {"filled_shells": {"La 5d": {"electrons_per_atom": 2.3, "centre_eV": -1.51, "lower_mark_eV": -4.4, "upper_mark_eV": -0.2}, "La 4f": {"electrons_per_atom": 0.1, "centre_eV": -1.34, "lower_mark_eV": -5.1, "upper_mark_eV": -0.1}, "Y 4d": {"electrons_per_atom": 2.1, "centre_eV": -0.9, "lower_mark_eV": -3.1, "upper_mark_eV": -0.2}, "Ag 4d": {"electrons_per_atom": 9.7, "centre_eV": -5.08, "lower_mark_eV": -5.3, "upper_mark_eV": -4.8}}, "states_at_the_fermi_level_per_eV_per_atom": 1.01, "mean_states_per_eV_per_atom_in_ranges_from_the_fermi_level": {"−1.5 to 0 eV": 0.82, "−0.3 to 0 eV": 0.94, "0 to 0.3 eV": 1.13, "0 to 1.5 eV": 1.33}, "shares_at_the_fermi_level_percent": {"La 5d": 51, "Y 4d": 28, "La 4f": 4, "Ag 4d": 3, "the rest": 14}, "states_at_the_fermi_level_per_eV_per_atom_of_its_element": {"La 5d": 1.37, "La 4f": 0.12, "Y 4d": 1.14, "Ag 4d": 0.079}}, "structure": {"cell": {"a": 3.768, "b": 5.489, "c": 22.429}, "sites": [["La", "2a", 0, 0, 0], ["La", "4j", 0.5, 0, 0.3801], ["Y", "4i", 0, 0, 0.2305], ["Ag", "2c", 0.5, 0.5, 0], ["Ag", "4j", 0.5, 0, 0.1235]], "relaxed_in": "r²SCAN", "starting_structure": "a calculated one from the Alexandria database"}, "ground_state": {"method": "r²SCAN", "program": "our DFT code", "energy_above_hull_meV_per_atom": 46, "magnetic_order": "none"}, "notes_on_the_results": {"notes": ["Within 1.5 eV of the Fermi level the density of states, per eV and atom and averaged over about 0.1 eV, is highest (3.35) at the upper end of that range. Within 1.5 eV of the Fermi level it is lowest (0.34) at the lower end of that range."]}, "run_times": {"this_property": ["Our DFT code, r²SCAN single point with density of states (8 atoms, 10×10×10 k-mesh, 18×18×18 k-mesh for the density of states): 65 s on 16 vCPUs (AMD EPYC)."]}}